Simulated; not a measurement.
{"formula": "Pb2TeS", "space_group": "R-3m", "property": "Bader charges", "method": {"name": "r²SCAN+rVV10, with Bader's analysis of the density", "program": "our DFT code", "known_error": "In our tests on over 100 crystals, our DFT code's and VASP's mean charges of an element differed by 0.01 e in the median, and by about 0.3 e at most, in perchlorates, where our DFT code's match a calculation with all the electrons."}, "notes": ["A Bader charge is not an oxidation state: in a salt it's usually smaller, and in an alloy it also counts how the atoms share the space.", "Our own script averages the atoms' charges, and gives any maximum of the density on a bond between two like atoms of a non-metal or metalloid to those atoms.", "The values leave out spin–orbit coupling.", "The remaining notes are on the crystal's structure and ground state.", "The ground state's two gaps alone don't show whether spin–orbit coupling has inverted the bands.", "Without spin–orbit coupling, the gap in r²SCAN+rVV10 of a compound of Pb, Bi or Po can be far wider than the real one, as it is in PbTe and Bi₂Te₃.", "With spin–orbit coupling a gap in r²SCAN+rVV10 is usually too narrow, unless the bands are inverted, so it needn't be nearer the real one than the gap without."], "structure": {"cell": {"a": 4.396, "c": 21.479}, "sites": [["Pb", "6c", 0, 0, 0.2414], ["Te", "3a", 0, 0, 0], ["S", "3b", 0, 0, 0.5]], "relaxed_in": "r²SCAN+rVV10", "starting_structure": "a calculated one from the Materials Project"}, "values": {"mean_charges_e": {"Pb": 0.91, "Te": -0.78, "S": -1.04}, "mean_basin_volumes_Å3": {"Pb": 25.9, "Te": 39.3, "S": 28.8}}, "ground_state": {"method": "r²SCAN+rVV10", "program": "our DFT code", "energy_above_hull_meV_per_atom": 23, "magnetic_order": "none"}, "run_times": {"this_property": ["Our DFT code, r²SCAN+rVV10 single point with Bader charges (4 atoms, 392 k-points): 15 s on 4 vCPUs (Intel Xeon)."]}}